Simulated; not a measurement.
{"formula": "Nb8C3N2", "space_group": "C2/m", "property": "electric field gradients and quadrupole couplings", "method": {"name": "r²SCAN", "program": "dft", "known_error": "In our tests on 74 crystals, 83 quadrupole couplings of various elements lay typically 10% from the measured ones, and within 25% four times in five, though small ones can be far off."}, "notes": ["The gradients are for atoms at rest. Vzz is the tensor's principal value of largest size. A coupling is the size of eQVzz/h, for the isotope's tabulated quadrupole moment Q (Stone, IAEA, INDC(NDS)-0833, 2021). A site's number counts its element's sites in the structure's order."], "caution": "Some of these results are doubtful; see the notes after them.", "structure": {"cell": {"a": 10.001, "b": 6.207, "c": 5.451, "beta": 90.46}, "sites": [["Nb", "4i", 0.1255, 0, 0.3294], ["Nb", "4i", 0.3714, 0, 0.6545], ["Nb", "8j", 0.1251, 0.2458, 0.8377], ["C", "2a", 0, 0, 0], ["C", "4h", 0, 0.2493, 0.5], ["N", "4i", 0.2656, 0, 0.9974]], "relaxed_in": "r²SCAN", "starting_structure": "a calculated one from the Alexandria database"}, "values": {"sites": {"Nb1": {"Vzz_1e21_V_per_m2": -2.0, "asymmetry": 0.34, "Vzz_axis": "at 20° to its shortest bond (to C)", "isotope": "93Nb", "quadrupole_coupling_size_MHz": 15.5, "highest_NQR_line_MHz": 2.55}, "Nb2": {"Vzz_1e21_V_per_m2": 7.09, "asymmetry": 0.72, "Vzz_axis": "at 80° to its shortest bond (to N)", "isotope": "93Nb", "quadrupole_coupling_size_MHz": 54.8, "highest_NQR_line_MHz": 8.74}, "Nb3": {"Vzz_1e21_V_per_m2": 7.13, "asymmetry": 0.6, "Vzz_axis": "at 80° to its shortest bond (to N)", "isotope": "93Nb", "quadrupole_coupling_size_MHz": 55.2, "highest_NQR_line_MHz": 8.92}, "C1": {"Vzz_1e21_V_per_m2": -0.77, "asymmetry": 0.74}, "C2": {"Vzz_1e21_V_per_m2": -0.39, "asymmetry": 0.4}, "N": {"Vzz_1e21_V_per_m2": -0.42, "asymmetry": 0.78, "isotope": "14N", "quadrupole_coupling_size_MHz": 0.21, "highest_NQR_line_MHz": 0.198}}}, "ground_state": {"method": "r²SCAN", "program": "dft", "energy_above_hull_meV_per_atom": 52, "magnetic_order": "none"}, "notes_on_the_results": {"notes": ["By Löwdin's projections, Nb1's d orbitals hold 4.06 electrons, and dxy + dx²−y² − (dxz + dyz)/2 − dz² is −0.03, with z along the axis of Vzz; Nb2's d orbitals hold 4.12 electrons, and dxy + dx²−y² − (dxz + dyz)/2 − dz² is −0.11, with z along the axis of Vzz; Nb3's d orbitals hold 4.05 electrons, and dxy + dx²−y² − (dxz + dyz)/2 − dz² is −0.03, with z along the axis of Vzz. These counts move charge from anions to cations, so they compare only between sites with like neighbours, and to about 0.03 electron. A positive imbalance makes Vzz more positive, but uneven p orbitals, which aren't counted, often outweigh it.", "At C1, C2 and N, a coarser mesh of k-points may change the gradient by up to a quarter, or by 0.04 × 10²¹ V/m² where it is small."]}, "run_times": {"this_property": ["r²SCAN single point with electric field gradients, 2 runs (13 atoms): 14 s (588 k-points) and 32 s (1,152 k-points) on 16 vCPUs (Intel Xeon).", "r²SCAN single point (13 atoms, 588 k-points): 25 s on 16 vCPUs (Intel Xeon).", "Together these used 19 vCPU-minutes."]}}